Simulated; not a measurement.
{"formula": "Sr3Cu2Zn4", "space_group": "C2/m", "property": "plasma frequency and Fermi velocity", "method": {"name": "r²SCAN", "program": "The DFT code and BoltzTraP2 26.3.1", "known_error": "In our tests on 28 metals, its plasma frequencies missed the measured ones by 13% in the median and were mostly too high, most of all in the magnets Fe and FeSn, at 1.7 and 2.6 times the measured."}, "notes": ["BoltzTraP2 interpolated the bands from 1909 irreducible k-points. The sums over the Fermi surface are at 300 K, without spin–orbit coupling. The plasma frequency is Drude's, unscreened. All electrons are taken to have one mean free path λ, which isn't calculated. Correlations that make electrons heavier are left out."], "caution": "The crystal's structure or ground state is in some doubt; see the notes after the results.", "values": {"plasma_frequency_eV": 3.82, "rms_fermi_velocity_1e5_m_per_s": 4.47, "resistivity_times_mean_free_path_1e-16_ohm_m2": 17.6, "lowest_plasma_frequency_eV": 2.61, "highest_plasma_frequency_eV": 4.92, "resistivity_times_mean_free_path_along_best_axis_1e-16_ohm_m2": 11.6, "resistivity_times_mean_free_path_along_worst_axis_1e-16_ohm_m2": 31.6}, "structure": {"cell": {"a": 11.407, "b": 4.233, "c": 9.491, "beta": 111.46}, "sites": [["Sr", "2a", 0, 0, 0], ["Sr", "4i", 0.3929, 0, 0.3098], ["Cu", "4i", 0.3273, 0, 0.703], ["Zn", "4i", 0.1623, 0, 0.4347], ["Zn", "4i", 0.272, 0, 0.9364]], "relaxed_in": "r²SCAN", "starting_structure": "a calculated one from the Alexandria database"}, "ground_state": {"method": "r²SCAN", "program": "dft", "energy_above_hull_meV_per_atom": 44, "magnetic_order": "none"}, "notes_on_the_results": {"notes": ["The plasma frequency is 4.92 eV along b, 3.57 at 8° from the normal to the ab plane and 2.61 at 8° from a, with a root mean square of 3.82. On their own k-mesh, these sums have 0.66 states per eV and atom at the Fermi level.", "The resistivity times λ is 11.6 × 10⁻¹⁶ Ω m² along b, 18.9 at 11° from c and 31.6 at 11° from the normal to the bc plane, with a harmonic mean of 17.6.", "The remaining notes are on the crystal's structure and ground state.", "The crystal's relaxation moved far from the starting structure.", "Another structure of this formula, one from Alexandria in space group P-6m2, lies 15 meV per atom below the crystal."]}, "run_times": {"this_property": ["r²SCAN single point with band energies, 8 runs (9 atoms, 240 k-points): from 8 s (bands at 111 k-points) to 58 s (bands at 320 k-points) on 16 vCPUs, summing to 3.6 min.", "BoltzTraP2, band interpolation and Boltzmann transport, 4 runs (9 atoms, 7 bands): from 4 s (111 irreducible k-points) to 15 s (1,909 irreducible k-points) on 4 vCPUs (Intel Xeon), summing to 30 s.", "Together these used 59 vCPU-minutes."]}}